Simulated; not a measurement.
{"formula": "K3Y3NpS8", "space_group": "R-3m", "property": "relaxed structure and formation energy", "method": {"name": "r²SCAN+rVV10", "program": "dft", "known_error": "On compounds of Pa to Cm in our tests, with or without rVV10, it missed over 50 measured formation enthalpies by 0.07 to 0.08 eV per atom and 147 volumes by 2.2% on average."}, "notes": ["A learned potential took the relaxation's first steps, and DFT finished it. No distortion of lower symmetry was looked for, except any that an order of spins or orbitals brings, so the crystal may be unstable against one.", "In our tests the cohesive energies of 22 transition metals missed by 0.4 eV per atom on average, and a compound carries its elements' errors in proportion.", "In our tests the cohesive energies of Th to Cm missed by up to 1 eV per atom.", "A label such as S1 counts that element's sites, in the structure's order.", "The formation energy is relative to bcc K, hcp Y (ferromagnetic in r²SCAN+rVV10, unlike the real metal; the moments lower that metal by about 40 meV per Y atom), α-Np and orthorhombic S₈.", "A partly filled 5f shell has several states in r²SCAN, and a calculation can end in one that is up to 0.1 eV per atom above the lowest, with another gap and another ranking of the magnetic orders.", "The moments on neptunium are the spins alone, without the orbital moment, which opposes the spin and is usually as large or larger. The real moments on neptunium, and their order, may be quite different, or they may vanish.", "Neptunium has no stable isotope, so this crystal is radioactive.", "r²SCAN+rVV10 can choose the wrong magnetic order, or give one to a crystal that really has none."], "values": {"formation_energy_eV_per_atom": -2.124, "cohesive_energy_eV_per_atom": 5.15, "band_gap_eV": 1.52, "gap_is_direct": false, "least_direct_gap_eV": 1.62, "density_g_per_cm3": 3.57, "volume_Å3_per_atom": 27.24, "magnetic_order": "antiferromagnetic", "kind_of_order_is_decided_in_this_method": true, "net_moment_μB_per_formula_unit": 0.0, "dimensions_of_bonding": 3, "is_polar": false, "nearest_neighbours_Å": {"Np–S": 2.71, "Y–S": 2.75, "K–S": 3.18}, "neighbours": {"K": "6 S (2 at 3.18 and 4 at 3.19 Å) [KS₆ octahedron, angles 77 to 103°]", "Y": "6 S at 2.75 Å [YS₆ octahedron, angles 85 to 95°]", "Np": "6 S at 2.71 Å [NpS₆ octahedron, angles 86 to 94°]", "S1": "3 Y at 2.75 Å and 3 K at 3.18 Å", "S2": "1 Np at 2.71 Å, 2 Y at 2.75 Å and 2 K at 3.19 Å"}}, "structure": {"cell": {"a": 8.013, "c": 22.043}, "sites": [["K", "9d", 0.5, 0, 0.5], ["Y", "9e", 0.5, 0, 0], ["Np", "3a", 0, 0, 0], ["S", "6c", 0, 0, 0.2658], ["S", "18h", 0.1642, 0.8358, 0.0664]], "relaxed_in": "r²SCAN+rVV10", "before_relaxation": {"source": "a calculated one from the Alexandria database", "space_group": "R-3m", "cell": {"a": 8.066, "c": 22.439}, "sites": [["K", "9d", 0.5, 0, 0.5], ["Y", "9e", 0.5, 0, 0], ["Np", "3a", 0, 0, 0], ["S", "6c", 0, 0, 0.2665], ["S", "18h", 0.1636, 0.8364, 0.0651]]}}, "notes_on_the_results": {"notes": ["Through its 6 S, Y shares edges with 4 Y and 2 Np. Through its 6 S, Np shares edges with 6 Y. That count leaves out K.", "No energy above the hull was calculated in this method.", "The spins lie 8.0 Å or more apart and hardly couple, so they would be paramagnetic at all but the lowest temperatures.", "Its gap is called direct or indirect in the zone of the magnetic cell, which is twice as large as the crystal's primitive cell and folds its bands. r²SCAN puts the filled 5f levels of neptunium too high and the empty ones too low, so the real gap may be much wider than r²SCAN's.", "The gap can differ in other magnetic orders that lie close in energy.", "The f electrons can settle in several states here, and a plain start needn't reach the lowest. So after a first relaxation and search of the magnetic orders, the DFT code searched for it, on coarse settings and with no symmetry imposed. The r²SCAN+rVV10 structure and order were then found again, starting from that search's orbitals. A lower state may still exist, as in a larger cell. Each search of the orbitals was also tried with a negligible U, of 10⁻⁶ eV, which can change where it ends. The crystal isn't compared with competing phases, since their orbitals weren't searched in that way. The ground state wasn't run with spin–orbit coupling."]}, "run_times": {"relaxation_and_ground_state": ["The learned potential PET-OMat, first guess at the structure, which DFT may not use (15 atoms): 7 s on 4 vCPUs (AMD EPYC).", "r²SCAN+rVV10 single point, 17 runs: from 7 s (15 atoms, 16 k-points, light settings) to 7.6 min (30 atoms, 64 k-points, spin-polarised) on 4 vCPUs, summing to 36 min.", "r²SCAN+rVV10 single point, 6 runs (spin-polarised): from 19 s (30 atoms, 16 k-points, light settings) to 86 s (30 atoms, 64 k-points) on 16 vCPUs (AMD EPYC), summing to 3.9 min.", "r²SCAN+rVV10 relaxation (15 atoms, 25 k-points, spin-polarised, 6 steps): 75 s on 16 vCPUs (AMD EPYC).", "r²SCAN+rVV10 relaxation (15 atoms, 25 k-points, spin-polarised, 4 steps): 2.1 min on 4 vCPUs (Intel Xeon).", "r²SCAN+rVV10 search for the lowest filling of the orbitals, 6 runs (spin-polarised, light settings): from 41 s (15 atoms, 2×2×2 k-mesh) to 2.8 min (30 atoms, 4 k-points) on 4 vCPUs (Intel Xeon), summing to 10 min.", "r²SCAN+rVV10 single point with band energies, 2 runs (30 atoms, 64 k-points, spin-polarised): 2.2 min (bands at 50 k-points) and 2.6 min (bands at 49 k-points) on 16 vCPUs (Intel Xeon).", "Together these used 5.8 vCPU-hours."]}}